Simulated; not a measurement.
{"formula": "ScCuB4", "space_group": "Pbam", "property": "relaxed structure and formation energy", "method": {"name": "r²SCAN", "program": "dft", "known_error": "On alloys and other crystals with few anions or none in our tests, it missed measured formation enthalpies by 0.05 eV per atom and volumes by 1.5% on average. Its competing phases and elements may have used any of our builds. Put on one zero, their energies agreed within 0.13 meV per atom in nine of ten, but about one magnetic run in fifty ended in another state."}, "notes": ["A learned potential took the relaxation's first steps, and DFT finished it. No distortion of lower symmetry was looked for, except any that an order of spins or orbitals brings, so the crystal may be unstable against one.", "The hull is built from a list of measured and predicted phases of these elements, in the same method. Most of those were relaxed by a learned potential and then loosely by DFT, which in a few left the potential's cell as it was.", "In our tests the cohesive energies of 22 transition metals missed by 0.4 eV per atom on average, and a compound carries its elements' errors in proportion.", "The states at the Fermi level are averaged over about 0.1 eV.", "A label such as B1 counts that element's sites, in the structure's order.", "The formation energy is relative to hcp Sc (ferromagnetic in r²SCAN, unlike the real metal; the moments lower that metal by about 40 meV per Sc atom), fcc Cu and α-rhombohedral B.", "Our list of phases has no other structure of this formula, so none was compared."], "structure": {"cell": {"a": 5.784, "b": 11.264, "c": 3.354}, "sites": [["Sc", "4g", 0.124, 0.1513, 0], ["Cu", "4g", 0.1339, 0.4108, 0], ["B", "4h", 0.0264, 0.695, 0.5], ["B", "4h", 0.1166, 0.5507, 0.5], ["B", "4h", 0.1346, 0.969, 0.5], ["B", "4h", 0.2106, 0.8137, 0.5]], "relaxed_in": "r²SCAN", "before_relaxation": {"source": "a calculated one from the Open Quantum Materials Database", "space_group": "Pbam", "cell": {"a": 5.791, "b": 11.293, "c": 3.368}, "sites": [["Sc", "4g", 0.1246, 0.151, 0], ["Cu", "4g", 0.1348, 0.4105, 0], ["B", "4h", 0.026, 0.6951, 0.5], ["B", "4h", 0.1165, 0.5507, 0.5], ["B", "4h", 0.1342, 0.9685, 0.5], ["B", "4h", 0.2101, 0.8135, 0.5]]}}, "values": {"formation_energy_eV_per_atom": -0.41, "energy_above_hull_meV_per_atom": 50, "cohesive_energy_eV_per_atom": 5.86, "band_gap_eV": 0.0, "states_at_fermi_level_per_eV_per_atom": 0.31, "unenhanced_sommerfeld_coefficient_mJ_per_K2_per_mol_of_atoms": 0.72, "density_g_per_cm3": 4.61, "volume_Å3_per_atom": 9.11, "magnetic_order": "none", "dimensions_of_bonding": 3, "is_polar": false, "nearest_neighbours_Å": {"B–B": 1.71, "Cu–B": 2.2, "Sc–B": 2.52}, "neighbours": {"Sc": "14 B at 2.52 to 2.67 Å, 4 Cu (2 at 2.92, 1 at 3.03 and 1 at 3.05 Å) and 5 Sc (2 at 3.35, 2 at 3.65 and 1 at 3.70 Å)", "Cu": "10 B at 2.20 to 2.30 Å, 1 Cu at 2.54 Å and 4 Sc (2 at 2.92, 1 at 3.03 and 1 at 3.05 Å)", "B1": "3 B (2 at 1.71 and 1 at 1.83 Å), 2 Cu at 2.26 Å and 4 Sc (2 at 2.56 and 2 at 2.67 Å)", "B2": "3 B (2 at 1.71 and 1 at 1.77 Å), 4 Cu (2 at 2.26 and 2 at 2.30 Å) and 2 Sc at 2.52 Å", "B3": "3 B (2 at 1.71 and 1 at 1.80 Å), 2 Cu at 2.24 Å and 4 Sc (2 at 2.62 and 2 at 2.65 Å)", "B4": "3 B (1 at 1.71, 1 at 1.80 and 1 at 1.83 Å), 2 Cu at 2.20 Å and 4 Sc (2 at 2.59 and 2 at 2.66 Å)"}, "lowest_mixture_of_other_formulas": [{"formula": "ScB12", "space_group": "Fm-3m", "share_of_atoms": 0.433, "formation_energy_eV_per_atom": -0.227, "structure_is_from": "the Materials Project"}, {"formula": "ScB2", "space_group": "P6/mmm", "share_of_atoms": 0.4, "formation_energy_eV_per_atom": -0.903, "structure_is_from": "the Materials Project"}, {"formula": "Cu", "share_of_atoms": 0.167}], "energy_above_that_mixture_meV_per_atom": 50}, "notes_on_the_results": {"notes": ["No lower state came from starting with parallel or opposed spins."]}, "run_times": {"relaxation_and_ground_state": ["The learned potential PET-MAD, first guess at the structure, which DFT may not use (24 atoms): 11 s on 4 vCPUs (Intel Xeon).", "r²SCAN single point, 3 runs (24 atoms): from 16 s (144 k-points, light settings) to 45 s (48 k-points, spin-polarised) on 4 vCPUs (Intel Xeon), summing to 80 s.", "r²SCAN single point, 9 runs: from 7 s (24 atoms, 162 k-points, spin-polarised, light settings) to 35 s (48 atoms, 72 k-points, spin-polarised, light settings) on 16 vCPUs, summing to 3.0 min.", "r²SCAN relaxation (24 atoms, 180 k-points, 6 steps): 10 s on 16 vCPUs (AMD EPYC).", "r²SCAN single point with band energies (24 atoms, 216 k-points, bands at 176 k-points): 17 s on 16 vCPUs (Intel Xeon).", "Together these used 61 vCPU-minutes."]}}